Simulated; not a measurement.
{"formula": "Nb2Pd9Cu", "space_group": "P4/mmm", "property": "Bader charges", "method": {"name": "r²SCAN, with Bader's analysis of the density", "program": "our DFT code", "known_error": "In our tests on over 100 crystals, our DFT code's and VASP's mean charges of an element differed by 0.01 e in the median, and by about 0.3 e at most, in perchlorates, where our DFT code's match a calculation with all the electrons."}, "notes": ["Sites are numbered by element in the order of the structure's list, and are given only where an element's atoms differ by 0.05 e or more.", "A Bader charge is not an oxidation state: in a salt it's usually smaller, and in an alloy it also counts how the atoms share the space.", "Our own script averages the atoms' charges, and gives any maximum of the density on a bond between two like atoms of a non-metal or metalloid to those atoms.", "Electrons between the atoms, as in an electride, count as an atom's unless the density has a maximum there."], "values": {"mean_charges_e": {"Nb": 1.53, "Pd": -0.37, "Cu": 0.23}, "charges_of_unlike_sites_e": {"Pd1": -0.18, "Pd2": -0.45, "Pd3": -0.46, "Pd4": -0.32}, "mean_basin_volumes_Å3": {"Nb": 12.6, "Pd": 15.8, "Cu": 12.0}}, "structure": {"cell": {"a": 3.921, "c": 11.671}, "sites": [["Nb", "2g", 0, 0, 0.3218], ["Pd", "1c", 0.5, 0.5, 0], ["Pd", "2e", 0, 0.5, 0.5], ["Pd", "2h", 0.5, 0.5, 0.335], ["Pd", "4i", 0, 0.5, 0.1671], ["Cu", "1a", 0, 0, 0]], "relaxed_in": "r²SCAN", "starting_structure": "a calculated one from the Alexandria database"}, "ground_state": {"method": "r²SCAN", "program": "our DFT code", "energy_above_hull_meV_per_atom": 5, "magnetic_order": "none"}, "run_times": {"this_property": ["Our DFT code, r²SCAN single point with Bader charges (12 atoms, 486 k-points): 25 s on 4 vCPUs (AMD EPYC)."]}}